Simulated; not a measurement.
{"formula": "Ba3Bi2Se6", "space_group": "C2/m", "property": "electric field gradients and quadrupole couplings", "method": {"name": "r²SCAN+rVV10", "program": "dft", "known_error": "In our tests on 74 crystals, 83 quadrupole couplings of various elements lay typically 10% from the measured ones, and within 25% four times in five, though small ones can be far off."}, "notes": ["The gradients are for atoms at rest. Vzz is the tensor's principal value of largest size. A coupling is the size of eQVzz/h, for the isotope's tabulated quadrupole moment Q (Stone, IAEA, INDC(NDS)-0833, 2021, and for Bi arXiv:2503.19488). A site's number counts its element's sites in the structure's order. The gradients are calculated with harder PAW data than usual, which can change the gradients at elements other than Bi by about a tenth.", "Spin–orbit coupling is left out, which can move the gradients at and beside Bi. In our tests it moved some heavy elements' by next to nothing, and Bi's in Bi₂Se₃ by over half.", "The remaining notes are on the crystal's structure and ground state.", "The ground state's band edges weren't searched for again with spin–orbit coupling, so its gap with that may be too wide. The ground state's two gaps alone don't show whether spin–orbit coupling has inverted the bands.", "Without spin–orbit coupling, the gap in r²SCAN+rVV10 of a compound of Pb, Bi or Po can be far wider than the real one, as it is in PbTe and Bi₂Te₃.", "With spin–orbit coupling a gap in r²SCAN+rVV10 is usually too narrow, unless the bands are inverted, so it needn't be nearer the real one than the gap without."], "structure": {"cell": {"a": 14.861, "b": 4.388, "c": 22.179, "beta": 92.66}, "sites": [["Ba", "4i", 0.0943, 0, 0.3674], ["Ba", "4i", 0.1573, 0, 0.7623], ["Ba", "4i", 0.3656, 0, 0.0455], ["Bi", "4i", 0.1001, 0, 0.1372], ["Bi", "4i", 0.3663, 0, 0.4498], ["Se", "2a", 0, 0, 0], ["Se", "2c", 0, 0, 0.5], ["Se", "4i", 0.1896, 0, 0.2462], ["Se", "4i", 0.256, 0, 0.5797], ["Se", "4i", 0.275, 0, 0.9042], ["Se", "4i", 0.4383, 0, 0.34], ["Se", "4i", 0.4789, 0, 0.1719]], "relaxed_in": "r²SCAN+rVV10", "starting_structure": "a calculated one from the Open Quantum Materials Database"}, "values": {"sites": {"Ba1": {"Vzz_1e21_V_per_m2": -7.07, "asymmetry": 0.16, "isotope": "137Ba", "quadrupole_coupling_size_MHz": 40.4, "highest_NQR_line_MHz": 20.3}, "Ba2": {"Vzz_1e21_V_per_m2": 6.84, "asymmetry": 0.24, "isotope": "137Ba", "quadrupole_coupling_size_MHz": 39.0, "highest_NQR_line_MHz": 19.7}, "Ba3": {"Vzz_1e21_V_per_m2": -2.4, "asymmetry": 0.75, "isotope": "137Ba", "quadrupole_coupling_size_MHz": 13.7, "highest_NQR_line_MHz": 7.45}, "Bi1": {"Vzz_1e21_V_per_m2": -30.5, "asymmetry": 0.04, "Vzz_axis": "towards a neighbouring Se", "isotope": "209Bi", "quadrupole_coupling_size_MHz": 311, "highest_NQR_line_MHz": 51.8}, "Bi2": {"Vzz_1e21_V_per_m2": -39.9, "asymmetry": 0.01, "Vzz_axis": "towards a neighbouring Se", "isotope": "209Bi", "quadrupole_coupling_size_MHz": 407, "highest_NQR_line_MHz": 67.9}, "Se1": {"Vzz_1e21_V_per_m2": 14.9, "asymmetry": 0.25}, "Se2": {"Vzz_1e21_V_per_m2": -22.5, "asymmetry": 0.0}, "Se3": {"Vzz_1e21_V_per_m2": 24.3, "asymmetry": 0.13}, "Se4": {"Vzz_1e21_V_per_m2": -17.4, "asymmetry": 0.53}, "Se5": {"Vzz_1e21_V_per_m2": -11.0, "asymmetry": 0.21}, "Se6": {"Vzz_1e21_V_per_m2": 25.0, "asymmetry": 0.11}, "Se7": {"Vzz_1e21_V_per_m2": -19.5, "asymmetry": 0.37}}}, "ground_state": {"method": "r²SCAN+rVV10", "program": "dft", "energy_above_hull_meV_per_atom": 50, "magnetic_order": "none"}, "notes_on_the_results": {"notes": ["By Löwdin's projections, Bi1's p orbital along the axis of Vzz holds 0.78 electrons, and the two across it 0.72 each on average; Bi2's p orbital along the axis of Vzz holds 0.83 electrons, and the two across it 0.73 each on average. These counts move charge from anions to cations, so they compare only between sites with like neighbours, and to about 0.03 electron. In our tests an imbalance of under 0.2 electron followed the gradient poorly."]}, "run_times": {"this_property": ["r²SCAN+rVV10 single point with electric field gradients (22 atoms, 54 k-points, 800 eV cutoff): 95 s on 16 vCPUs (AMD EPYC).", "r²SCAN+rVV10 single point (22 atoms, 54 k-points): 37 s on 16 vCPUs (AMD EPYC).", "Together these used 35 vCPU-minutes."]}}